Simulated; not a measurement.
{"formula": "LaPdPtIn", "space_group": "P-6m2", "property": "relaxed structure and formation energy", "method": {"name": "r²SCAN", "program": "our DFT code", "known_error": "On alloys and other crystals with few anions or none in our tests, it missed measured formation enthalpies by 0.05 eV per atom and volumes by 1.5% on average. Its competing phases and elements may have used any of our builds. Put on one zero, their energies agreed within 0.13 meV per atom in nine of ten, but about one magnetic run in fifty ended in another state."}, "notes": ["A learned potential took the relaxation's first steps, and DFT finished it. No distortion of lower symmetry was looked for, except any that an order of spins or orbitals brings, so the crystal may be unstable against one.", "The values with spin–orbit coupling rest on a further run, with no atom moved. All the others leave it out. In our tests on six compounds, our DFT code and VASP differed by 0.01 eV per atom on average in the coupling's effect on the formation energy.", "The hull is built from a list of measured and predicted phases of these elements, in the same method. Most of those were relaxed by a learned potential and then loosely by DFT, which in a few left the potential's cell as it was.", "In our tests the cohesive energies of 22 transition metals missed by 0.4 eV per atom on average, and a compound carries its elements' errors in proportion.", "The states at the Fermi level are averaged over about 0.1 eV.", "A label such as La1 counts that element's sites, in the structure's order.", "The formation energy is relative to double hcp La, fcc Pd (ferromagnetic in r²SCAN, unlike the real metal; the moments lower that metal by about 10 meV per Pd atom), fcc Pt and tetragonal In.", "Our list of phases has no other structure of this formula, so none was compared."], "values": {"formation_energy_eV_per_atom": -0.953, "energy_above_hull_meV_per_atom": 13, "cohesive_energy_eV_per_atom": 4.98, "band_gap_eV": 0.0, "states_at_fermi_level_per_eV_per_atom": 0.45, "unenhanced_sommerfeld_coefficient_mJ_per_K2_per_mol_of_atoms": 1.06, "density_g_per_cm3": 10.44, "volume_Å3_per_atom": 22.09, "magnetic_order": "none", "formation_energy_with_spin_orbit_eV_per_atom": -0.934, "band_gap_with_spin_orbit_eV": 0.0, "states_at_fermi_level_with_spin_orbit_per_eV_per_atom": 0.46, "dimensions_of_bonding": 3, "is_polar": false, "nearest_neighbours_Å": {"Pt–In": 2.76, "Pd–In": 2.8, "La–Pt": 3.04, "La–Pd": 3.11}, "neighbours": {"La1": "2 Pd at 3.15 Å, 6 Pt at 3.17 Å and 6 In at 3.57 Å", "La2": "2 Pt at 3.04 Å, 6 Pd at 3.11 Å and 6 In at 3.59 Å", "Pd": "3 In at 2.80 Å, 3 Pt at 3.05 Å, 4 La (3 at 3.11 and 1 at 3.15 Å) and 1 Pd at 3.16 Å", "Pt": "3 In at 2.76 Å, 4 La (1 at 3.04 and 3 at 3.17 Å), 3 Pd at 3.05 Å and 1 Pt at 3.38 Å", "In": "3 Pt at 2.76 Å, 3 Pd at 2.80 Å and 6 La (3 at 3.57 and 3 at 3.59 Å) [distorted icosahedron]"}, "lowest_mixture_of_other_formulas": [{"formula": "LaPd3In2", "space_group": "Pnma", "share_of_atoms": 0.436, "formation_energy_eV_per_atom": -0.795, "structure_is_by_analogy": true}, {"formula": "LaPtIn", "space_group": "P-62m", "share_of_atoms": 0.306, "formation_energy_eV_per_atom": -1.104, "structure_is_from": "the Materials Project"}, {"formula": "La7Pt16", "space_group": "I-42m", "share_of_atoms": 0.213, "formation_energy_eV_per_atom": -1.148, "structure_is_by_analogy": true}, {"formula": "La4Pd12In", "space_group": "Im-3m", "share_of_atoms": 0.045, "formation_energy_eV_per_atom": -0.834, "structure_is_from": "Alexandria"}], "energy_above_that_mixture_meV_per_atom": 13}, "structure": {"cell": {"a": 4.644, "c": 9.462}, "sites": [["La", "1a", 0, 0, 0], ["La", "1d", "1/3", "2/3", 0.5], ["Pd", "2g", 0, 0, 0.3331], ["Pt", "2h", "1/3", "2/3", 0.1786], ["In", "2i", "2/3", "1/3", 0.2484]], "relaxed_in": "r²SCAN", "before_relaxation": {"source": "a calculated one from the Open Quantum Materials Database", "space_group": "P-6m2", "cell": {"a": 4.682, "c": 9.391}, "sites": [["La", "1a", 0, 0, 0], ["La", "1d", "1/3", "2/3", 0.5], ["Pd", "2g", 0, 0, 0.3351], ["Pt", "2h", "1/3", "2/3", 0.1717], ["In", "2i", "2/3", "1/3", 0.249]]}}, "notes_on_the_results": {"notes": ["No lower state came from starting with parallel or opposed spins."]}, "run_times": {"relaxation_and_ground_state": ["The learned potential PET-MAD, first guess at the structure, which DFT may not use (8 atoms): 17 s on 4 vCPUs (AMD EPYC).", "Our DFT code, r²SCAN single point, 7 runs (8 atoms): from 11 s (75 k-points, spin-polarised) to 25 s (726 k-points) on 4 vCPUs (AMD EPYC), summing to 1.9 min.", "Our DFT code, r²SCAN single point, 3 runs (16 atoms, 128 k-points, spin-polarised, light settings): 15 to 35 s each on 16 vCPUs (AMD EPYC), summing to 76 s.", "Our DFT code, r²SCAN relaxation (8 atoms, 256 k-points, 5 steps): 25 s on 4 vCPUs (AMD EPYC).", "Our DFT code, r²SCAN single point with band energies (8 atoms, 405 k-points, bands at 114 k-points): 19 s on 4 vCPUs (AMD EPYC).", "Our DFT code, r²SCAN single point with density of states (8 atoms, 147 k-points, 1,176-point k-mesh for the density of states): 24 s on 4 vCPUs (AMD EPYC).", "Our DFT code, r²SCAN+SOC single point with density of states (8 atoms, 147 k-points, 1,176-point k-mesh for the density of states): 24 s on 16 vCPUs (AMD EPYC).", "Together these used 40 vCPU-minutes."]}}